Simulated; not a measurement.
{"formula": "PuSn3", "space_group": "Pm-3m", "property": "plasma frequency and Fermi velocity", "method": {"name": "r²SCAN", "program": "The DFT code and BoltzTraP2 26.3.1", "known_error": "In our tests on 28 metals, its plasma frequencies missed the measured ones by 13% in the median and were mostly too high, most of all in the magnets Fe and FeSn, at 1.7 and 2.6 times the measured."}, "notes": ["BoltzTraP2 interpolated the bands from 1680 irreducible k-points. The sums over the Fermi surface are at 300 K, without spin–orbit coupling. The plasma frequency is Drude's, unscreened. All electrons are taken to have one mean free path λ, which isn't calculated. Correlations that make electrons heavier are left out.", "In reality an actinide's 5f bands are much changed by spin–orbit coupling and by correlation, which are left out, so these figures are only a rough guide wherever those bands reach the Fermi level.", "These are the figures of the magnetic order that is given, and can change much with that order.", "The remaining notes are on the crystal's structure and ground state.", "A partly filled 5f shell has several states in r²SCAN, and a calculation can end in one that is up to 0.1 eV per atom above the lowest, with another gap and another ranking of the magnetic orders. In our tests, r²SCAN's volumes for metals with moments on plutonium ran from 6% too small to 10% too large.", "The ground state's moments on plutonium are the spins alone, without the orbital moments that spin–orbit coupling brings. The real moments on plutonium, and their order, may be quite different, and in many such metals they vanish.", "DFT can miss strong correlation in the 5f bands of plutonium, so the real states at the Fermi level may be quite different.", "r²SCAN can give a metal moments that are too large, or that the real one lacks, and can choose the wrong order."], "caution": "The crystal's structure or ground state is in some doubt; see the notes after the results.", "values": {"plasma_frequency_eV": 3.65, "rms_fermi_velocity_1e5_m_per_s": 3.56, "resistivity_times_mean_free_path_1e-16_ohm_m2": 16.3}, "structure": {"cell": {"a": 4.672}, "sites": [["Pu", "1a", 0, 0, 0], ["Sn", "3c", 0, 0.5, 0.5]], "relaxed_in": "r²SCAN", "starting_structure": "a measured one from the Crystallography Open Database"}, "ground_state": {"method": "r²SCAN", "program": "dft", "energy_above_hull_meV_per_atom": 0, "magnetic_order": "antiferromagnetic"}, "notes_on_the_results": {"notes": ["On their own k-mesh, these sums have 1.03 states per eV and atom at the Fermi level.", "The remaining notes are on the crystal's structure and ground state.", "In its magnetic order, a distortion strains the crystal by up to 1.0%, which is averaged out in the structure that is given."]}, "run_times": {"this_property": ["r²SCAN single point with band energies, 10 runs (8 atoms, 432 k-points, spin-polarised): from 15 s (bands at 48 k-points) to 74 s (bands at 840 k-points) on 16 vCPUs (AMD EPYC), summing to 7.0 min.", "BoltzTraP2, band interpolation and Boltzmann transport, 5 runs (8 atoms, 14 bands): from 5 s (48 irreducible k-points) to 29 s (1,680 irreducible k-points) on 4 vCPUs (Intel Xeon), summing to 61 s.", "Together these used 1.9 vCPU-hours."]}}